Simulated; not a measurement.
{"formula": "KZnCrCl6", "space_group": "P-31c", "property": "effective masses", "method": {"name": "r²SCAN+U+rVV10 without spin–orbit coupling or phonons, as the bare bands' conductivity masses, averaged over each edge's carriers at 300 K", "program": "The DFT code and BoltzTraP2 26.3.1"}, "notes": ["A carrier's mass is the harmonic mean over directions.", "The distance to the next band is the least at one k-point, among the states within 0.1 eV of the edge.", "A density-of-states mass is that of one band with both spins which would hold as many carriers.", "The moments are held in their order, which a real crystal may have lost at 300 K. Another order, even of nearly the same energy, can halve or double a heavy mass.", "Values are capped at 50 mₑ. A heavier mass is only rough, and the interpolation's noise can make it far too light.", "These masses can depend strongly on the U, and with the same U two codes differed by a quarter in one of our tests. Real carriers in such a crystal may hop as small polarons, which are left out.", "Coordinates of k are in the reciprocal axes of the conventional cell.", "The remaining notes are on the crystal's structure and ground state.", "In our tests on five chlorides and bromides, the gap in r²SCAN with a U was up to 1.5 eV too narrow.", "r²SCAN+U+rVV10 can choose the wrong magnetic order, or give one to a crystal that really has none."], "caution": "Some of these results are doubtful; see the notes after them.", "values": {"electron_mass_mₑ": 22, "electron_masses_by_direction_mₑ": {"in the ab plane": 16, "along c": "over 50"}, "electron_density_of_states_mass_mₑ": 16, "effective_density_of_conduction_states_at_300_K_per_cm3": 1.7e+21, "conduction_bottom_at": "near k = (0.27, 0.27, 0.28)", "distance_to_the_next_conduction_band_of_its_spin_eV": 0.0, "distance_to_the_conduction_bottom_of_the_other_spin_eV": 1.09, "hole_mass_mₑ": 14, "hole_masses_by_direction_mₑ": {"in the ab plane": 11, "along c": 31}, "hole_density_of_states_mass_mₑ": 12, "effective_density_of_valence_states_at_300_K_per_cm3": 1.1e+21, "valence_top_at": "near k = (0.62, −0.29, 0.33)", "distance_to_the_next_valence_band_of_its_spin_eV": 0.0, "distance_to_the_valence_top_of_the_other_spin_eV": 0.19}, "structure": {"cell": {"a": 6.223, "c": 13.672}, "sites": [["K", "2b", 0, 0, 0], ["Zn", "2c", "1/3", "2/3", 0.25], ["Cr", "2d", "2/3", "1/3", 0.25], ["Cl", "12i", 0.011, 0.3719, 0.6505]], "relaxed_in": "r²SCAN+U+rVV10 (U = 1 eV on Cr)", "starting_structure": "a calculated one from the Alexandria database"}, "ground_state": {"method": "r²SCAN+U+rVV10", "program": "dft", "energy_above_hull_meV_per_atom": 20, "magnetic_order": "ferromagnetic", "kind_of_order_is_decided_in_this_method": false}, "notes_on_the_results": {"notes": ["The conduction band comes within 0.02 eV of its bottom at a point near k = (0.62, −0.29, 0.33) too.", "Electrons, whose edge lies at a point near k = (0.27, 0.27, 0.28): 16.1 mₑ in the ab plane and 100 along c, with a harmonic mean of 22.5. Their band comes within 0.02 eV of that edge at a point near k = (0.62, −0.29, 0.33), where the gap counts as direct. Their density-of-states mass, that of one band with both spins which would hold as many carriers as all their valleys do, is 16.5 mₑ. At the edge's own wavevector, the next band of its spin lies 0.01 eV higher. Among the states within 0.1 eV of the edge, that vertical distance falls to zero. The other spin's edge lies about 1.09 eV higher.", "The remaining notes are on the crystal's structure and ground state.", "The magnetic order is undecided, since the lowest states are too close to rank with confidence.", "The gap depends on the order: in r²SCAN+U+rVV10 and on the same k-points, another state, with opposed spins and no net moment, has a gap that is 0.06 eV wider."], "on_the_method": {"known_error": "We have no test on magnets or on bands as narrow as its electrons' and holes', whose masses depend strongly on the functional and the U, and whose real carriers often hop as small polarons."}}, "run_times": {"this_property": ["r²SCAN+U+rVV10 single point with band energies, 5 runs (18 atoms, 96 k-points, spin-polarised): from 23 s (bands at 2 k-points) to 4.2 min (bands at 320 k-points) on 16 vCPUs (Intel Xeon), summing to 8.4 min.", "BoltzTraP2, band interpolation and Boltzmann transport (18 atoms, 20 bands, 99 irreducible k-points): 4 s on 4 vCPUs (AMD EPYC).", "Together these used 2.2 vCPU-hours."]}}